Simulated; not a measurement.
{"film": "amorphous Si₂N₂O", "guest": "Ag", "method": "Plane-wave PAW DFT in our DFT code, at Γ, in fixed periodic cells with one added atom of the guest. Many starts were proposed by a learned potential, and r²SCAN found every structure here, with a cutoff of 330 eV, coarse grids and a held total spin. Energies are single points at those structures, with a free spin and the program's search for lower electronic states, in r²SCAN, r²SCAN+rVV10 and PBEsol at 570 eV, and in HSE06 and DD-PBE0 at 510 eV. (The cutoffs are smooth, and the program's warnings quote their upper ends, 10% higher.) Another method may prefer another site, spin or path than r²SCAN's. DD-PBE0 is PBE0 with 1/ε∞ of exact exchange, here 0.3. A full shell with a wide gap was tested for a magnetic state only in r²SCAN. There is no spin–orbit coupling, and no thermal or zero-point term. A cell's highest filled and lowest empty Kohn–Sham levels are given where they lie at the guest, shifted for its images, which can put them outside the gap.", "cells": "The film is modelled by 6 periodic cells, with no surface, which were chosen from 32 for a low energy, a wide gap and few dangling bonds. First the learned potential PET-MAD-S 1.6 quenched 1 from the melt at a median rate of about 60 K/ps, with springs to keep hot anions from pairing; learned NEP potentials quenched 5 from the melt at a median rate of about 4 K/ps and a chosen density, with springs against gas molecules, and the learned PET-MAD-S 1.6 annealed those. r²SCAN, in an earlier build of our DFT code, then aged each by keeping whichever of over 100 local disturbances lowered it, and r²SCAN+rVV10 relaxed it to zero stress. This record uses 3 of them.", "check_against_measurements": "We found no measured energy of solution or charge level to check these against. Ten ions' bonds in silica, two silicate glasses and As₂Se₃ were a mean of 3.7% from those in X-ray absorption, and mostly too long, which missed our mark of 3%. The measured ions have compensating charges nearby, which these lack, and six are in a glass of another composition.", "known_errors": "Cells scatter by a median 0.14 eV, and in 10 trials another seed's first search moved the stablest energy by a mean of 0.15 eV (each about 6% of a typical one), and at worst by 0.65 eV. In cells four times as large, 9 energies at charge +1 moved by a mean of 0.02 eV (about 1%), 16 at +2 by 0.10 eV (2%), and 10 at higher charges by 0.25 eV (5%), and at worst by 0.53 eV. About a tenth of charged sites have a potential that is centred away from the guest, and can be further off. VASP's r²SCAN, at the same structures, differed from 21 energies of solution by a mean of 0.04 eV (1.5%). A search twice as hard found a site over 0.1 eV lower for 16 of 81 charges, and ended that much higher for 3. Real films have rarer and deeper sites, and other defects, than a few small cells do, and their density may differ.", "film_alone": {"atoms_in_a_cell": {"N": 44, "O": 22, "Si": 44}, "density_g_per_cm3": 2.84, "r²SCAN_permittivity_at_Γ_as_a_median_of_three_cells": {"static": 6.3, "optical": 3.3}, "gap_at_Γ_eV": {"r²SCAN": 3.74, "r²SCAN+rVV10": 3.68, "PBEsol": 3.19, "HSE06": 4.68, "DD-PBE0": 5.89}, "flaws_summed_over_these_cells": {"O with 3 bonds": 1, "Si with 5 bonds": 1, "N with 4 bonds": 1, "N with 2 bonds": 1}}, "definitions": "An energy of solution is that of moving one atom from its own crystal (fcc Ag, relaxed in each semilocal method on a dense mesh), or from the vacuum, to the lowest site found in a cell. Any electrons go to or from the middle of that method's gap. A real contact sets another Fermi level, and each eV higher adds the charge × 1 eV, so a negative energy needn't mean that the metal dissolves. A charge is the whole cell's, and needn't be the guest's oxidation state. Its images are corrected by Kumagai and Oba's scheme. Charges from −1 to +2 were tried. A learned potential relaxed over 100 starts in a cell, in its voids and its bonds, and at each charge r²SCAN relaxed the lowest few and some others. The guest replaces no atom, so a slow reaction with the film could end lower. A charge has values only if r²SCAN leaves no loose electron, hole or spin in the film in at least half of the cells, though the film's own bonds may take up or give a pair of electrons. A level under 0 or over the gap lies in a band. Two of the film's atoms count as bonded up to 0.33 Å over their covalent radii's sum, unless both are Si, Ge, B or P and they share two or more N, O or C neighbours. A bond is listed as broken or made only if their distance also changes by over 0.5 Å, and a metal's contacts with metals, Si or Ge aren't listed.", "stablest_charge_at_mid-gap": {"r²SCAN": "+1", "r²SCAN+rVV10": "+1", "PBEsol": "+1", "HSE06": "+1", "DD-PBE0": "+1"}, "its_mean_energy_of_solution_eV": {"from_its_crystal": {"r²SCAN": 1.66, "r²SCAN+rVV10": 1.51, "PBEsol": 1.71}, "from_the_free_atom": {"r²SCAN": -1.21, "r²SCAN+rVV10": -1.66, "PBEsol": -1.37, "HSE06": -0.89, "DD-PBE0": -0.97}}, "references'_moments_μB": {"the_free_atom": 1.0}, "mean_charge_levels_over_the_valence_edge_eV": {"r²SCAN": {"+1/−1": 2.09}, "r²SCAN+rVV10": {"+1/−1": 2.08}, "PBEsol": {"+1/−1": 1.86}, "HSE06": {"+1/−1": 2.79}, "DD-PBE0": {"+1/−1": 3.47}}, "methods_agree_on": {"the_stablest_charge": true, "the_sign_from_its_crystal": true, "the_sign_from_the_free_atom": true}, "by_charge": {"+1": {"mean_from_its_crystal_eV": {"r²SCAN": 1.66, "r²SCAN+rVV10": 1.51, "PBEsol": 1.71}, "mean_from_the_free_atom_eV": {"r²SCAN": -1.21, "r²SCAN+rVV10": -1.66, "PBEsol": -1.37, "HSE06": -0.89, "DD-PBE0": -0.97}, "r²SCAN_lowest_sites": {"cell 1": {"from_its_crystal_eV": 1.76, "charge_correction_in_that_eV": 0.25, "film's_bonds_changed": "none", "neighbours_Å": "O 2.28, O 2.30, O 2.64", "guest's_Bader_charge_e": 0.73, "cell's_moment_μB": 0, "atoms_within_3.6_Å_of_the_guest_xyz": "O -0.15 2.28 -0.09; O 0.49 -2.20 -0.45; O -1.28 1.14 2.01; O 1.98 0.49 -1.83; N -2.72 -0.45 -0.91; Si -0.98 -2.85 -0.88; Si 0.61 3.13 1.11; N 2.09 2.31 1.37; N -2.22 -2.64 0.43; Si -1.10 3.09 -1.17; N 3.48 0.02 0.61; N -1.30 -2.18 -2.47; N -2.06 2.01 -2.09; Si -3.19 1.15 -1.15"}, "cell 2": {"from_its_crystal_eV": 1.34, "charge_correction_in_that_eV": 0.25, "film's_bonds_changed": "none", "neighbours_Å": "O 2.28, N 2.43, O 2.47", "guest's_Bader_charge_e": 0.69, "cell's_moment_μB": 0}, "cell 3": {"charge_correction_in_that_eV": 0.21, "film's_bonds_changed": {"broken": {"Si–N": 2}, "made": {"Si–N": 2}}, "neighbours_Å": "N 2.31, N 2.31, N 2.38, N 2.76", "guest's_Bader_charge_e": 0.56, "cell's_moment_μB": 0, "highest_filled_level": {"over_the_film's_valence_edge_eV": -0.81, "share_on_the_guest": 0.34}}}}}, "charges_with_no_value": {"0": "In r²SCAN much of the spin lies in the film, away from the guest, in most or all of the cells.", "+2": "In r²SCAN a hole lies in the film, or in a new bond between its anions, in most or all of the cells."}, "doubts": ["Some of these results are doubtful; see the notes after them."], "notes_on_the_results": {"doubts": ["At charge −1 in cell 2, the guest binds to or undoes a flaw of the cell's own (O with 3 bonds), which may hold some of the charge, and may be rarer in a real film.", "At charge +1 in cell 3, the guest binds to or undoes a flaw of the cell's own (N with 2 bonds), which may hold some of the charge, and may be rarer in a real film.", "At charge +1, the cells' sites rank quite differently in PBEsol than in r²SCAN, so the mean there is probably too high, and its levels unsure."]}, "run_times": ["the guest's starting places, by geometry alone, 3 runs: 19 to 37 s each on 4 vCPUs (Intel Xeon).", "relaxations with a learned potential, and not DFT, 24 runs (111 atoms): 5 to 25 s each on one shared H100.", "relaxations at each charge, in r²SCAN at the searches' cutoff, in our DFT code, 3 runs (111 atoms): 51 to 66 s each on one H100.", "single points in r²SCAN, then r²SCAN+rVV10, then PBEsol, with the search for lower states, in our DFT code, 9 runs (110 to 111 atoms): 54 to 140 s each on 8 vCPUs (AMD EPYC, AMD EPYC 9755, Intel Xeon 6975P-C).", "single points in HSE06, then DD-PBE0, with the search for lower states, in our DFT code, 3 runs (110 atoms): 12 to 15 s each on one H200.", "single points in HSE06, then DD-PBE0, with the search for lower states, in our DFT code, 6 runs (111 atoms): 16 to 24 s each on one H100.", "relaxations of the film with the guest taken out, in r²SCAN at the searches' cutoff, in our DFT code, 3 runs (110 atoms): 84 to 128 s each on 4 vCPUs (AMD EPYC 9755).", "single points in r²SCAN, with the search for lower states, in our DFT code (110 atoms): 41 s on 8 vCPUs (Intel Xeon 6975P-C).", "the free atom in r²SCAN, in our DFT code (1 atoms): 19 s on 8 vCPUs (AMD EPYC).", "the free atom in r²SCAN+rVV10, in our DFT code (1 atoms): 20 s on 8 vCPUs (AMD EPYC).", "the free atom in PBEsol, in our DFT code (1 atoms): 10 s on 8 vCPUs (AMD EPYC).", "the free atom in HSE06, in our DFT code (1 atoms): 25 s on 8 vCPUs (AMD EPYC).", "the free atom in DD-PBE0, in our DFT code (1 atoms): 42 s on 8 vCPUs (AMD EPYC).", "the guest's own crystal, relaxed in r²SCAN, in our DFT code (1 atoms): 9 s on 8 vCPUs (AMD EPYC).", "the guest's own crystal, relaxed in r²SCAN+rVV10, in our DFT code (1 atoms): 10 s on 8 vCPUs (AMD EPYC).", "the guest's own crystal, relaxed in PBEsol, in our DFT code (1 atoms): 7 s on 8 vCPUs (AMD EPYC)."]}